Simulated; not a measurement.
{"material": "amorphous Si₆₉Zr₁₈Al₁₃ oxynitride with 58% N", "family": "silicate glasses and oxynitrides", "design": {"base": "Si", "second": "Zr", "second_percent": 18, "third": "Al", "third_percent": 13, "fourth": null, "fourth_percent": 0, "nitrogen": 58}, "nominal_atomic_percent": {"Al": 5.2, "N": 34.8, "O": 25.2, "Si": 27.6, "Zr": 7.2}, "method": "One cell of this glass, which learned potentials quenched from the melt and DFT then relaxed. One cell's values scatter about the glass's. Springs kept the hot anions from pairing. So fast a quench leaves more disorder than a real glass has, and the composition may really crystallise or unmix. VASP then calculated the cells in r²SCAN+rVV10 at one k-point, without spin. A cell counts as relaxed if no force is over 0.15 eV/Å. A learned potential proposes how the ions follow a strain or a field, and directions in which it slides are pinned. That can leave one cell's modulus a fifth too high. The moduli are Voigt's averages, an upper bound. Neighbours are counted within 1.32 times the cation's usual distance to its three nearest anions, and their means are over the cations. The mean bond length averages each kind of bond's median. The formation energy is from the elements' crystals and molecules, whose runs had their own cutoff and k-meshes, with no correction. The electrons' responses are plain r²SCAN's. The spectrum is of independent electrons on a finer mesh, with the empty bands raised by HSE06's shift. Tauc's line is fitted where α is 30,000 to 200,000 per cm, and no gap is given where it ends well below the cells' lowest transitions. The index is at 633 nm, from ε∞ in a finite field, with that spectrum's dispersion.", "check_against_measurements": {"summary": "Against measurements on dense films and bulk glasses of oxides and oxynitrides, this method's mean error, and its root-mean-square error in a change, were: density 1% low and 5% (45 cases); Young's modulus 18% low and 21% (29 cases); index 1% high and 3% (34 cases); dielectric constant κ 3% low and 37% (76 cases); Tauc gap 13% low and 23% (31 cases, and 1 with no value). Over amorphous materials of all sorts, they were 1% high and 2% for 50 bond lengths, and 1% high and 13% for 53 coordination numbers. No formation energy or thermal conductivity was compared.", "properties": {"density": {"bar": "met", "least_change_taken_as_resolved": "12%"}, "Young's modulus": {"bar": "missed, with an error in a change of 21% (23% among films), against a bar of 11% and 64% for predicting no change", "least_change_taken_as_resolved": "26%"}, "refractive index": {"bar": "missed, with an error in a change of 4.1% among films, against a bar of 3.5% and 19% for predicting no change", "least_change_taken_as_resolved": "7%"}, "dielectric constant κ": {"bar": "missed, with an error in a change of 37% (45% among films), against a bar of 15% and 90% for predicting no change", "least_change_taken_as_resolved": "57%"}, "Tauc gap": {"bar": "missed, with an error in a change of 23%, against a bar of 9% and 39% for predicting no change", "least_change_taken_as_resolved": "26%"}, "mean bond length": {"bar": "missed, with an error in a change of 2.7% among films, against a bar of 2% and 22% for predicting no change", "least_change_taken_as_resolved": "4%"}, "mean coordination number": {"bar": "missed, with an error in a change of 13% (15% among films), against a bar of 10% and 69% for predicting no change", "least_change_taken_as_resolved": "17%"}}}, "atoms_in_the_cell": {"Al": 5, "N": 33, "O": 24, "Si": 26, "Zr": 7}, "density_g_per_cm3": 3.349, "youngs_modulus_gpa": 158.613, "mean_coordination": 4.421, "mean_bond_length_angstrom": 1.85, "formation_energy_ev_per_atom": -1.934, "bulk_modulus_gpa": 119.453, "shear_modulus_gpa": 62.022, "failures": [], "structure_from_the_learned_potential": {"cubic_cell_side_angstrom": 10.571, "positions_angstrom": {"Al": [[6.682, 2.658, 4.158], [8.787, 6.829, 7.271], [1.604, 10.074, 4.387], [1.678, 5.29, 3.284], [2.345, 6.24, 8.287]], "N": [[5.045, 9.215, 4.997], [3.534, 6.313, 4.536], [8.195, 3.193, 5.132], [0.584, 0.593, 3.309], [2.224, 6.654, 2.124], [5.804, 1.315, 5.233], [5.704, 6.439, 6.839], [2.234, 4.733, 0.323], [6.601, 6.893, 9.579], [3.053, 0.796, 4.486], [6.86, 2.257, 2.338], [9.176, 6.369, 3.153], [2.345, 0.663, 9.608], [8.437, 9.014, 9.713], [3.964, 5.658, 8.935], [0.587, 9.517, 8.515], [1.302, 4.776, 7.757], [2.452, 7.567, 6.91], [4.837, 1.323, 0.492], [0.433, 4.281, 2.293], [5.388, 10.501, 2.887], [2.292, 8.441, 4.172], [10.436, 10.419, 0.522], [1.734, 2.053, 1.239], [0.84, 6.091, 4.831], [10.478, 3.531, 9.977], [9.374, 3.341, 7.67], [9.275, 5.853, 8.806], [8.329, 4.525, 1.368], [0.655, 3.018, 5.512], [7.804, 2.637, 10.138], [5.635, 4.179, 4.724], [1.676, 7.182, 9.751]], "O": [[5.3, 4.255, 0.157], [3.23, 4.087, 6.066], [7.034, 8.172, 3.361], [5.538, 8.98, 8.421], [4.771, 1.122, 7.983], [9.49, 1.016, 6.141], [9.541, 2.028, 1.626], [9.351, 8.196, 4.677], [10.244, 7.759, 7.339], [7.34, 0.068, 0.944], [7.32, 0.205, 7.428], [0.774, 9.736, 5.963], [4.632, 7.938, 2.514], [6.463, 4.601, 8.523], [9.936, 1.037, 8.88], [3.521, 2.935, 9.69], [8.735, 5.883, 5.834], [6.515, 2.653, 7.421], [7.774, 8.243, 7.387], [2.968, 4.009, 3.538], [2.293, 2.09, 7.379], [9.023, 8.823, 1.892], [10.43, 6.32, 0.756], [3.002, 9.997, 7.294]], "Si": [[1.614, 6.332, 0.624], [8.126, 2.823, 1.353], [5.548, 6.022, 8.465], [3.121, 0.882, 8.031], [5.608, 8.892, 3.404], [6.17, 1.176, 6.854], [3.173, 1.636, 0.198], [4.685, 0.3, 4.469], [7.006, 8.417, 8.88], [1.02, 3.606, 0.777], [4.017, 4.648, 4.729], [1.823, 3.524, 6.683], [6.044, 0.886, 1.661], [9.804, 6.543, 4.727], [9.565, 2.652, 5.996], [8.606, 7.985, 3.197], [2.139, 7.106, 5.254], [3.759, 4.53, 10.174], [0.675, 0.202, 9.607], [9.687, 5.321, 1.953], [1.599, 9.085, 7.198], [9.278, 2.512, 9.197], [0.257, 1.001, 1.756], [10.39, 4.512, 8.49], [8.702, 9.808, 0.621], [3.249, 7.449, 3.167]], "Zr": [[5.763, 2.62, 9.443], [9.269, 10.01, 7.225], [10.323, 7.725, 9.455], [6.97, 4.433, 6.249], [7.679, 5.206, 10.092], [4.721, 8.206, 6.715], [1.781, 2.232, 3.867]]}}, "structure_relaxed_by_dft": {"cubic_cell_side_angstrom": 10.523, "positions_angstrom": {"Al": [[6.632, 2.699, 4.173], [9.024, 6.706, 7.285], [1.668, 10.071, 4.335], [1.759, 5.352, 3.182], [2.319, 6.206, 8.145]], "N": [[4.892, 9.301, 5.078], [3.501, 6.26, 4.324], [8.095, 3.276, 5.167], [0.579, 0.611, 3.305], [2.312, 6.68, 1.961], [5.708, 1.511, 5.312], [5.69, 6.626, 6.75], [2.239, 4.7, 0.244], [6.48, 6.601, 9.454], [3.012, 0.904, 4.473], [6.801, 2.309, 2.361], [9.205, 6.592, 3.136], [2.211, 0.636, 9.551], [8.288, 8.506, 10.338], [3.913, 5.539, 8.74], [0.365, 9.474, 8.386], [1.301, 4.727, 7.691], [2.571, 7.513, 6.803], [4.734, 1.25, 0.545], [0.438, 4.37, 2.272], [5.442, 0.011, 3.0], [2.335, 8.442, 4.048], [10.324, 10.321, 0.556], [1.678, 2.052, 1.246], [0.91, 6.12, 4.744], [10.411, 3.483, 9.959], [9.347, 3.334, 7.673], [9.302, 5.787, 8.818], [8.296, 4.622, 1.4], [0.582, 3.052, 5.466], [7.723, 2.73, 10.181], [5.608, 4.277, 4.548], [1.634, 7.176, 9.575]], "O": [[5.343, 4.197, 10.491], [3.181, 4.046, 5.902], [6.927, 8.092, 3.65], [5.772, 9.006, 8.657], [4.684, 1.026, 7.88], [9.373, 1.067, 6.115], [9.475, 2.056, 1.668], [9.27, 8.289, 4.865], [0.008, 7.566, 7.114], [7.246, 0.182, 0.842], [7.156, 10.103, 6.63], [0.799, 9.659, 5.861], [4.689, 8.022, 2.483], [6.331, 4.381, 8.053], [9.713, 1.012, 8.935], [3.506, 2.835, 9.608], [8.742, 5.954, 5.762], [6.999, 1.817, 7.903], [8.204, 8.132, 7.882], [2.969, 3.972, 3.366], [2.241, 2.056, 7.292], [8.838, 9.335, 2.403], [10.44, 6.401, 0.751], [2.871, 9.853, 7.344]], "Si": [[1.66, 6.337, 0.497], [8.08, 2.896, 1.409], [5.486, 5.861, 8.251], [3.013, 0.833, 7.979], [5.55, 8.928, 3.535], [6.269, 0.935, 6.779], [3.074, 1.582, 0.197], [4.637, 0.439, 4.522], [7.064, 8.176, 9.173], [0.994, 3.617, 0.773], [3.971, 4.624, 4.57], [1.795, 3.498, 6.608], [5.998, 0.924, 1.695], [9.863, 6.626, 4.711], [9.471, 2.715, 6.017], [8.492, 8.127, 3.371], [2.244, 7.12, 5.155], [3.751, 4.451, 10.01], [0.512, 0.183, 9.524], [9.66, 5.452, 1.94], [1.441, 8.854, 7.163], [9.138, 2.494, 9.173], [0.22, 0.992, 1.75], [10.387, 4.449, 8.499], [8.6, 9.777, 0.845], [3.283, 7.474, 3.024]], "Zr": [[5.716, 2.36, 9.396], [9.234, 9.766, 6.647], [10.164, 7.725, 9.463], [6.909, 4.769, 5.976], [7.572, 5.01, 10.017], [4.775, 8.442, 6.906], [1.698, 2.29, 3.823]]}}, "run_times": ["melt and quench on the learned potential PET-MAD-S 1.6 (with VASP's single points, to correct its pressure), 6 runs (95 to 100 atoms): 6,483 to 7,490 s each on 4 vCPUs (AMD EPYC).", "r²SCAN+rVV10 relaxation in VASP, 6 runs (95 to 100 atoms): 289 to 513 s each on 16 vCPUs (AMD EPYC, Intel Xeon).", "r²SCAN response to a field in VASP, 4 runs (95 to 100 atoms): 971 to 1,748 s each on 16 vCPUs (AMD EPYC, Intel Xeon).", "r²SCAN+rVV10 force constants in VASP, 4 runs (95 to 100 atoms): 353 to 645 s each on 16 vCPUs (AMD EPYC, Intel Xeon).", "r²SCAN+rVV10 elastic constants in VASP, 6 runs (95 to 100 atoms): 498 to 906 s each on 16 vCPUs (AMD EPYC, Intel Xeon).", "HSE06 levels in VASP, 4 runs (95 to 100 atoms): 108 to 212 s each on 16 vCPUs (AMD EPYC, Intel Xeon).", "r²SCAN optical spectrum in VASP, 4 runs (95 to 100 atoms): 356 to 750 s each on 16 vCPUs (Intel Xeon)."]}